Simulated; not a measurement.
{"series": "Loss of Br from PBrZ2 as a radical, in the gas", "what_changes": "the ligand Z, which stays", "about": "These values are gathered from the members' own records, and the series may have further members that aren't given here. A pair of members is compared in the methods that have both. The methods disagree on it if two put it in opposite orders, each by more than any stated margin, and it's otherwise too close to tell if one is within that margin. Signs are counted likewise. A percentage is null where the mean size is within the margin. Agreement between methods doesn't show that they're right.", "quantities": [{"quantity": "the reaction's enthalpy at 298 K, in kJ/mol", "methods_and_checks": ["Single points, in Gaussian bases, on PBE0-D3(BJ) structures, with shared vibrational and spin–orbit terms. CCSD(T) is in a triple-zeta basis, with MP2's correction to quadruple zeta. A member may never have been made. The check that follows covers only the members that are marked as within it. On 36 measured main-group bond enthalpies (nearly all to H, halogens or alkyls, and none of them to Ga or In), ωB97M-V is off by a mean of 10 kJ/mol (3.1%), and passes the marks that were set beforehand."], "members": [{"member": "PH2Br (Z = H)", "note": "It's within the check.", "ωB97M-V": 265.7, "PBE0-D3(BJ)": 269.1, "r²SCAN-D4": 264.1, "ωB97M(2)": 269.9, "CCSD(T)": 262.1}, {"member": "PMe2Br (Z = Me)", "note": "It's within the check.", "ωB97M-V": 290.5, "PBE0-D3(BJ)": 291.4, "r²SCAN-D4": 288.2, "ωB97M(2)": 297.0, "CCSD(T)": 290.1}, {"member": "PCl2Br (Z = Cl)", "note": "It's within the check.", "ωB97M-V": 250.0, "PBE0-D3(BJ)": 253.9, "r²SCAN-D4": 254.1, "ωB97M(2)": 256.3, "CCSD(T)": 250.2}, {"member": "PBr3 (Z = Br)", "note": "It's within the check.", "ωB97M-V": 245.1, "PBE0-D3(BJ)": 249.3, "r²SCAN-D4": 249.1, "ωB97M(2)": 251.5, "CCSD(T)": 245.2}], "agreement": {"margin": 4.0, "all methods": {"on_each_member's_sign": {"agree": 4, "disagree": 0}, "on_each_pair's_order": {"agree": 6, "disagree": 0}}, "PBE0-D3(BJ) against ωB97M-V": {"on_each_member's_sign": {"agree": 4, "disagree": 0}, "on_each_pair's_order": {"agree": 6, "disagree": 0}, "mean_difference": 3.1, "mean_absolute_difference_as_percent_of_the_mean_size": 1.2, "mean_absolute_difference_in_changes_between_members_as_percent_of_their_mean_size": 6.8}, "r²SCAN-D4 against ωB97M-V": {"on_each_member's_sign": {"agree": 4, "disagree": 0}, "on_each_pair's_order": {"agree": 6, "disagree": 0}, "mean_difference": 1.05, "mean_absolute_difference_as_percent_of_the_mean_size": 1.1, "mean_absolute_difference_in_changes_between_members_as_percent_of_their_mean_size": 16.3}, "ωB97M(2) against ωB97M-V": {"on_each_member's_sign": {"agree": 4, "disagree": 0}, "on_each_pair's_order": {"agree": 6, "disagree": 0}, "mean_difference": 5.85, "mean_absolute_difference_as_percent_of_the_mean_size": 2.2, "mean_absolute_difference_in_changes_between_members_as_percent_of_their_mean_size": 4.6}, "CCSD(T) against ωB97M-V": {"on_each_member's_sign": {"agree": 4, "disagree": 0}, "on_each_pair's_order": {"agree": 6, "disagree": 0}, "mean_difference": -0.925, "mean_absolute_difference_as_percent_of_the_mean_size": 0.4, "mean_absolute_difference_in_changes_between_members_as_percent_of_their_mean_size": 7.8}}}, {"quantity": "the length of the bond that breaks, in Å", "methods_and_checks": ["Relaxed in PBE0-D3(BJ), in the DFT code. On 33 measured gas-phase bond lengths, PBE0-D3(BJ) is off by a mean of 0.009 Å (0.5%), and passes the marks that were set beforehand."], "members": [{"member": "PH2Br (Z = H)", "PBE0-D3(BJ)": 2.231}, {"member": "PMe2Br (Z = Me)", "PBE0-D3(BJ)": 2.245}, {"member": "PCl2Br (Z = Cl)", "PBE0-D3(BJ)": 2.221}, {"member": "PBr3 (Z = Br)", "PBE0-D3(BJ)": 2.221}]}]}